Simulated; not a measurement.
{"formula": "Ba3Pd4Al4", "space_group": "Cmcm", "property": "relaxed structure and formation energy", "method": {"name": "r²SCAN", "program": "dft", "known_error": "On alloys and other crystals with few anions or none in our tests, it missed measured formation enthalpies by 0.05 eV per atom and volumes by 1.5% on average. Its competing phases and elements may have used any of our builds. Put on one zero, their energies agreed within 0.13 meV per atom in nine of ten, but about one magnetic run in fifty ended in another state."}, "notes": ["A learned potential took the relaxation's first steps, and DFT finished it. No distortion of lower symmetry was looked for, except any that an order of spins or orbitals brings, so the crystal may be unstable against one.", "The hull is built from a list of measured and predicted phases of these elements, in the same method. Most of those were relaxed by a learned potential and then loosely by DFT, which in a few left the potential's cell as it was.", "In our tests the cohesive energies of 22 transition metals missed by 0.4 eV per atom on average, and a compound carries its elements' errors in proportion.", "The states at the Fermi level are averaged over about 0.1 eV.", "A label such as Ba1 counts that element's sites, in the structure's order.", "The formation energy is relative to bcc Ba, fcc Pd (ferromagnetic in r²SCAN, unlike the real metal; the moments lower that metal by about 10 meV per Pd atom) and fcc Al.", "Our list of phases has no other structure of this formula, so none was compared."], "structure": {"cell": {"a": 10.743, "b": 8.181, "c": 12.204}, "sites": [["Ba", "4c", 0, -0.025, 0.25], ["Ba", "8e", 0.2236, 0, 0], ["Pd", "8f", 0, 0.3387, 0.5732], ["Pd", "8g", 0.1942, 0.2961, 0.25], ["Al", "8f", 0, 0.3558, 0.1314], ["Al", "8g", 0.1296, 0.5954, 0.25]], "relaxed_in": "r²SCAN", "before_relaxation": {"source": "a guess, made by putting other elements into another crystal's structure, and relaxing or resizing it with learned potentials", "space_group": "Cmcm", "cell": {"a": 10.841, "b": 8.149, "c": 12.026}, "sites": [["Ba", "4c", 0, 0.0071, 0.25], ["Ba", "8e", 0.2226, 0, 0], ["Pd", "8f", 0, 0.3117, 0.5668], ["Pd", "8g", 0.1943, 0.325, 0.25], ["Al", "8f", 0, 0.3855, 0.1324], ["Al", "8g", 0.1287, 0.6303, 0.25]]}}, "values": {"formation_energy_eV_per_atom": -0.692, "energy_above_hull_meV_per_atom": 3, "cohesive_energy_eV_per_atom": 4.04, "band_gap_eV": 0.0, "states_at_fermi_level_per_eV_per_atom": 0.52, "unenhanced_sommerfeld_coefficient_mJ_per_K2_per_mol_of_atoms": 1.22, "density_g_per_cm3": 5.86, "volume_Å3_per_atom": 24.38, "magnetic_order": "none", "dimensions_of_bonding": 3, "is_polar": false, "nearest_neighbours_Å": {"Pd–Al": 2.5, "Ba–Pd": 3.35}, "neighbours": {"Ba1": "6 Pd (4 at 3.35 and 2 at 3.60 Å), 4 Al (2 at 3.40 and 2 at 3.43 Å) and 4 Ba at 3.89 Å", "Ba2": "8 Pd at 3.37 to 3.91 Å, 6 Al (2 at 3.52, 2 at 3.57 and 2 at 4.10 Å) and 4 Ba (2 at 3.89 and 2 at 4.13 Å)", "Pd1": "4 Al (1 at 2.50, 1 at 2.60 and 2 at 2.62 Å), 1 Pd at 3.19 Å and 5 Ba (1 at 3.35, 2 at 3.37 and 2 at 3.77 Å)", "Pd2": "4 Al (1 at 2.51, 1 at 2.54 and 2 at 2.59 Å) and 6 Ba at 3.35 to 3.91 Å", "Al1": "4 Pd (1 at 2.50, 2 at 2.59 and 1 at 2.60 Å), 3 Al (2 at 2.81 and 1 at 2.89 Å) and 5 Ba (1 at 3.43, 2 at 3.57 and 2 at 4.10 Å) [1 more Al at 3.98 Å]", "Al2": "4 Pd (1 at 2.51, 1 at 2.54 and 2 at 2.62 Å), 3 Al (1 at 2.78 and 2 at 2.81 Å) and 3 Ba (1 at 3.40 and 2 at 3.52 Å)"}, "lowest_mixture_of_other_formulas": [{"formula": "BaPd2Al3", "space_group": "Cmcm", "share_of_atoms": 0.545, "formation_energy_eV_per_atom": -0.74, "structure_is_from": "OQMD"}, {"formula": "Ba2Pd", "space_group": "R3m", "share_of_atoms": 0.273, "formation_energy_eV_per_atom": -0.452, "structure_is_from": "OQMD"}, {"formula": "PdAl", "space_group": "P2_13", "share_of_atoms": 0.182, "formation_energy_eV_per_atom": -0.926, "structure_is_from": "the Materials Project"}], "energy_above_that_mixture_meV_per_atom": 3}, "notes_on_the_results": {"notes": ["No lower state came from starting with parallel spins."]}, "run_times": {"relaxation_and_ground_state": ["The learned potential PET-MAD, first guess at the structure, which DFT may not use (22 atoms): 11 s on 4 vCPUs (AMD EPYC).", "r²SCAN single point, 2 runs (22 atoms): 36 s (72 k-points, light settings) and 54 s (18 k-points, spin-polarised) on 4 vCPUs (Intel Xeon).", "r²SCAN single point, 3 runs (22 atoms): from 14 s (180 k-points) to 29 s (72 k-points, spin-polarised, light settings) on 16 vCPUs (Intel Xeon), summing to 71 s.", "r²SCAN relaxation (22 atoms, 96 k-points, 6 steps): 34 s on 16 vCPUs (Intel Xeon).", "r²SCAN single point with band energies (22 atoms, 96 k-points, bands at 78 k-points): 38 s on 16 vCPUs (Intel Xeon).", "Together these used 45 vCPU-minutes."]}}